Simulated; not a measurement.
{"formula": "EuPO4", "space_group": "P2_1/c", "property": "the elastic constants, and the bulk, shear and Young's moduli", "method": {"name": "small strains, starting from the crystal as relaxed in optB88-vdW", "program": "VASP 6.6.1", "run_in": "optB88-vdW", "as_run": ["VASP strained the relaxed crystal, in optB88-vdW."], "in_general": "The cell is strained slightly along each independent direction, its atoms are relaxed, and the elastic constants are read from the stresses, in the ground state's own method and magnetic order. The moduli are Hill's means for a dense polycrystal at 0 K. They say how a perfect crystal gives at first, and nothing of when it yields or breaks. Our DFT code, VASP or ABINIT gives the forces and stresses, and our own scripts fit the constants to them. Outside our DFT code they also relax the atoms, and they correct VASP's stress for its cutoff.", "caveats": ["The ground state's runs didn't search the filling of the open d or f shell, so a state of lower energy, perhaps with a gap, may have been missed."]}, "notes": ["VASP strained the relaxed crystal, in optB88-vdW."], "values": {"bulk_modulus_in_GPa": null, "shear_modulus_in_GPa": null, "Young's_modulus_in_GPa": null}, "structure": {"cell": {"a": 6.419, "b": 6.95, "c": 8.109, "beta": 126.41}, "sites": [["Eu", "4e", 0.1808, 0.1585, 0.2808], ["P", "4e", 0.3099, 0.6635, 0.1962], ["O", "4e", 0.1185, 0.6638, 0.6163], ["O", "4e", 0.19, 0.5056, 0.2511], ["O", "4e", 0.337, 0.6043, 0.0254], ["O", "4e", 0.4088, 0.2129, 0.1231]], "relaxed_in": "optB88-vdW", "starting_structure": "a measured one from the Crystallography Open Database"}, "notes_on_the_results": {"notes": ["Stiffness: no result. A strained cell's calculation didn't finish."]}, "run_times": {"this_calculation": ["The learned potential PET-OMat, finite-difference Hessian to precondition DFT's relaxation, 7 runs (24 atoms): 12 to 16 s each on 4 vCPUs (AMD EPYC), summing to 94 s.", "VASP, optB88-vdW relaxation in a fixed cell for the elastic constants, 4 runs (24 atoms, 392 k-points, spin-polarised): from 71 min (3 steps) to 2.1 h (4 steps) on 32 vCPUs (AMD EPYC), summing to 6.0 h.", "VASP, optB88-vdW relaxation in a fixed cell for the elastic constants, unfinished (24 atoms, 392 k-points, spin-polarised): 5.0 h on 32 vCPUs (AMD EPYC).", "Together these used 352 vCPU-hours."]}}